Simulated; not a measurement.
{"formula": "Y6CuS4", "space_group": "Cmcm", "property": "electric field gradients and quadrupole couplings", "method": {"name": "r²SCAN", "program": "dft", "known_error": "In our tests on 74 crystals, 83 quadrupole couplings of various elements lay typically 10% from the measured ones, and within 25% four times in five, though small ones can be far off."}, "notes": ["The gradients are for atoms at rest. Vzz is the tensor's principal value of largest size. A coupling is the size of eQVzz/h, for the isotope's tabulated quadrupole moment Q (Stone, IAEA, INDC(NDS)-0833, 2021). A site's number counts its element's sites in the structure's order."], "structure": {"cell": {"a": 3.886, "b": 12.807, "c": 20.106}, "sites": [["Y", "4a", 0, 0, 0], ["Y", "4c", 0, 0.1727, 0.25], ["Y", "8f", 0, 0.2738, 0.5872], ["Y", "8f", 0, 0.449, 0.1646], ["Cu", "4c", 0, 0.8396, 0.25], ["S", "8f", 0, 0.0881, 0.1233], ["S", "8f", 0, 0.3607, 0.0394]], "relaxed_in": "r²SCAN", "starting_structure": "a guess, made by putting other elements into another crystal's structure, and relaxing or resizing it with learned potentials"}, "values": {"sites": {"Y1": {"Vzz_1e21_V_per_m2": -1.91, "asymmetry": 0.03}, "Y2": {"Vzz_1e21_V_per_m2": 1.73, "asymmetry": 0.39}, "Y3": {"Vzz_1e21_V_per_m2": 0.27, "asymmetry": 0.47}, "Y4": {"Vzz_1e21_V_per_m2": -3.35, "asymmetry": 0.29}, "Cu": {"Vzz_1e21_V_per_m2": -3.22, "asymmetry": 0.35, "Vzz_axis": "along c", "isotope": "63Cu", "quadrupole_coupling_size_MHz": 17.1, "highest_NQR_line_MHz": 8.74}, "S1": {"Vzz_1e21_V_per_m2": -0.61, "asymmetry": 0.16, "isotope": "33S", "quadrupole_coupling_size_MHz": 1.02, "highest_NQR_line_MHz": 0.513}, "S2": {"Vzz_1e21_V_per_m2": 0.22, "asymmetry": 0.46, "isotope": "33S", "quadrupole_coupling_size_MHz": 0.362, "highest_NQR_line_MHz": 0.188}}}, "ground_state": {"method": "r²SCAN", "program": "dft", "energy_above_hull_meV_per_atom": 0, "magnetic_order": "none"}, "notes_on_the_results": {"notes": ["By Löwdin's projections, Cu's d orbitals hold 9.68 electrons, and dxy + dx²−y² − (dxz + dyz)/2 − dz² is 0.00, with z along the axis of Vzz. These counts move charge from anions to cations, so they compare only between sites with like neighbours, and to about 0.03 electron. A positive imbalance makes Vzz more positive, but uneven p orbitals, which aren't counted, often outweigh it.", "At Y1, Y2, Y3, Y4, S1 and S2, a coarser mesh of k-points may change the gradient by up to a quarter, or by 0.04 × 10²¹ V/m² where it is small."]}, "run_times": {"this_property": ["r²SCAN single point with electric field gradients, 2 runs (22 atoms): 19 s (216 k-points) and 33 s (480 k-points) on 16 vCPUs (AMD EPYC).", "r²SCAN single point (22 atoms, 216 k-points): 45 s on 16 vCPUs (AMD EPYC).", "Together these used 26 vCPU-minutes."]}}